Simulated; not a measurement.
{"formula": "MnF3·3H2O", "space_group": "P2_1/c", "property": "band gap", "method": {"name": "HSE06, without phonons or spin–orbit coupling", "program": "dft", "known_error": "In our tests on 44 magnetic insulators of 3d metals, HSE06 missed the measured gap, mostly an edge of absorption, by 0.7 eV on average, and was usually too wide."}, "notes": ["Excitations within a partly filled d shell can absorb light far below this gap.", "The remaining notes are on the crystal's structure and ground state.", "r²SCAN+U+rVV10 can choose the wrong magnetic order, or give one to a crystal that really has none."], "caution": "The crystal's structure or ground state is in some doubt; see the notes after the results.", "values": {"band_gap_eV": 3.42, "gap_type": "direct", "valence_top_at": "Γ", "conduction_bottom_at": "Γ", "least_direct_gap_eV": 3.42, "sizes_of_the_largest_moments_within_atomic_spheres_μB": {"Mn": 3.29}}, "structure": {"cell": {"a": 6.329, "b": 9.332, "c": 8.475, "beta": 99.73}, "sites": [["Mn", "2a", 0, 0, 0], ["Mn", "2d", 0.5, 0, 0.5], ["O", "4e", 0.0629, 0.0623, 0.7709], ["O", "4e", 0.2721, 0.6151, 0.5345], ["O", "4e", 0.3386, 0.1875, 0.3937], ["H", "4e", 0.0455, 0.5753, 0.8254], ["H", "4e", 0.2019, 0.046, 0.7384], ["H", "4e", 0.2631, 0.7195, 0.5162], ["H", "4e", 0.2596, 0.1844, 0.2848], ["H", "4e", 0.2565, 0.246, 0.4569], ["H", "4e", 0.378, 0.5976, 0.6319], ["F", "4e", 0.1478, 0.1555, 0.0884], ["F", "4e", 0.2429, 0.6061, 0.9758], ["F", "4e", 0.4582, 0.056, 0.702]], "relaxed_in": "r²SCAN+U+rVV10 (U = 1.7 eV on Mn)", "starting_structure": "a measured one from the Crystallography Open Database"}, "ground_state": {"method": "r²SCAN+U+rVV10", "program": "dft", "energy_above_hull_meV_per_atom": 0, "band_gap_eV": 1.65, "magnetic_order": "ferromagnetic", "kind_of_order_is_decided_in_this_method": false}, "notes_on_the_results": {"notes": ["Both edges belong to the majority spin.", "The remaining notes are on the crystal's structure and ground state.", "The magnetic order is undecided, since the lowest states are too close to rank with confidence."]}, "run_times": {"this_property": ["HSE06 single point with band energies (52 atoms, 20 k-points, bands at 6 k-points, spin-polarised): 77 s on 16 vCPUs (AMD EPYC)."]}}